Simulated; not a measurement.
{"formula": "HgP2", "space_group": "Pna2_1", "property": "surface energy and band edges", "of": {"face": "(0 1 0)", "terminations": ["Hg, with P at 0.65 Å beneath it as cut", "P, with P at 0.69 Å beneath it as cut"]}, "method": {"name": "r²SCAN on a slab, with HSE06 for the band edges that are marked so", "program": "dft", "known_error": "We haven't tested such a face's values against measurement."}, "notes": ["The surface stress is rough: in our test on one face of a metal, it went from 0.8 to 1.9 N/m with the mesh and the thickness.", "The cut breaks 7.9 Hg–P (2.51 to 2.67 Å) and 3.9 P–P (2.18 to 2.21 Å) bonds per nm², for the two new faces together.", "The slab's two sides differ, so its energy and stress are their means, and any pair of numbers is in the order of the terminations.", "The slab is bare and stoichiometric. A learned potential (PET-OMat) chose its cut and starting positions, from which r²SCAN relaxed it, with its middle held. A reconstruction may have been missed.", "The values leave out spin–orbit coupling.", "The remaining notes are on the crystal's structure and ground state.", "The gap in r²SCAN is typically 20 to 30% too narrow, by our tests."], "caution": "Some of these results are doubtful; see the notes after them.", "structure": {"cell": {"a": 9.863, "b": 5.447, "c": 5.154}, "sites": [["Hg", "4a", 0.1582, 0.1092, 0], ["P", "4a", 0.0082, 0.7289, 0.1547], ["P", "4a", 0.1195, 0.437, 0.3492]], "relaxed_in": "r²SCAN", "starting_structure": "a calculated one from the Open Quantum Materials Database", "slab": {"atoms": 36, "thickness_A": 16.3, "surface_cell": {"a": 5.15, "b": 9.86, "gamma": 90.0}}}, "values": {"mean_surface_energy_J_per_m2": 0.63, "ionisation_energy_eV": null, "electron_affinity_eV": null, "mean_tensile_surface_stress_averaged_over_directions_N_per_m": 0.8, "outer_atoms_move_out_from_slab_middle_A": [{"Hg": -0.82}, {"P": -0.18}]}, "ground_state": {"method": "r²SCAN", "program": "dft", "energy_above_hull_meV_per_atom": 0, "magnetic_order": "none"}, "notes_on_the_results": {"notes": ["Once relaxed, the slab seems to have an electric field inside, which tilts its levels from one face to the other. So its levels are unreliable, and aren't given as values.", "Relaxing forms new P–P bonds of 2.23 Å in place of severed ones.", "It moves Hg atoms by up to 1.3 Å, so the values are of a face that has rearranged, and may no longer end as it was cut.", "The slab has no gap, because its faces have states of their own or charge passes between them. Moments or a larger reconstruction could open a gap and lower the energy.", "Another cut of this face gives 0.68 J/m²."]}, "run_times": {"this_property": ["The learned potential PET-OMat, first guess at the structure, which DFT may not use (12 atoms): 8 s on 4 vCPUs (AMD EPYC).", "The learned potential PET-OMat, screening and relaxations of candidate slabs, 3 runs (at most 128 atoms): from 41 s (1 face) to 5.2 min (13 faces) on 16 vCPUs, summing to 6.8 min.", "r²SCAN relaxation in a fixed cell, 9 runs (cell with vacuum): from 20 s (24 atoms, 12 k-points, 6 steps) to 2.2 min (36 atoms, 28 k-points, 7 steps) on 16 vCPUs (AMD EPYC), summing to 8.2 min.", "r²SCAN single point, 11 runs: from 17 s (24 atoms, 18 k-points, cell with vacuum) to 2.0 min (36 atoms, 66 k-points, cell with vacuum) on 16 vCPUs (AMD EPYC), summing to 8.8 min.", "r²SCAN single point, 8 runs: from 7 s (12 atoms, 60 k-points) to 94 s (36 atoms, 6 k-points, cell with vacuum) on 4 vCPUs, summing to 3.6 min.", "r²SCAN single point with band energies, 3 runs (cell with vacuum): from 76 s (36 atoms, 16 k-points, bands at 38 k-points) to 86 s (60 atoms, 8 k-points, bands at 18 k-points) on 16 vCPUs (AMD EPYC), summing to 4.1 min.", "r²SCAN single point with band energies, 2 runs (12 atoms, bands at 1 k-point): 8 s (32 k-points) and 10 s (64 k-points) on 4 vCPUs (AMD EPYC).", "HSE06 single point with band energies (12 atoms, 64 k-points, bands at 4 k-points): 42 s on 16 vCPUs (AMD EPYC).", "HSE06 single point, 4 runs (cell with vacuum): from 3.6 min (24 atoms, 9 k-points) to 13 min (36 atoms, 6 k-points) on 16 vCPUs (AMD EPYC), summing to 32 min.", "Together these used 16 vCPU-hours.", "These runs were for 4 cuts of its faces together."]}}